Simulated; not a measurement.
{"property": "core-level binding energies and their shifts (XPS)", "surface": "α-cristobalite SiO₂(101) with 4.9 single silanols per nm²", "species": "benzotriazole (benzotriazole), adsorbed whole. No atom of it is within bonding distance of the surface. It donates 1 hydrogen bond and accepts 2 hydrogen bonds.", "structure_from": "r²SCAN+rVV10 in our DFT code relaxed it, after a search with a learned potential. It's the lowest structure found in which the adsorbate stays whole, and its reactions, which may lead lower, weren't searched for. In that functional it lies at -1.13 eV from the clean slab and the free adsorbate.", "series": ["Core levels after adsorption of aromatic rings on α-cristobalite SiO₂(101) with 4.9 single silanols per nm², changing the ring", "Core levels after adsorption of benzotriazole on hydroxylated crystalline oxides, changing the oxide", "Core levels after adsorption of benzotriazole on hydroxylated SiO₂, changing its form and face", "Core levels after adsorption of benzotriazole on the metals, nitrides and oxides that meet in selective deposition, changing the surface"], "slab": "The slab was cut from the bulk crystal, with two sheets of tetrahedra. Its lowest layers are held at the bulk's places, and their cut bonds are capped with H. Its top was annealed with the learned potential PET-MAD-S 1.6, and r²SCAN+rVV10 then chose among several forms. Here its cell has 64 O, 32 Si, 21 H, 6 C and 3 N in all, on 1.63 nm², which makes 0.61 of the added species per nm².", "definition": "A binding energy is the energy that takes one electron out of that atom's core shell, with the other electrons relaxed and the nuclei held, as in the main line of an X-ray photoelectron spectrum (XPS). It counts from the clean face's vacuum level, with the substrate's own lines held where they are on the clean face, as spectra are aligned in practice. A measured spectrum counts from the sample's Fermi level, and so lies several eV lower, so it's the distances between the lines here, the substrate's included, that compare with one. A shift is this line less the other, so that a positive one is a higher binding energy. Its initial-state part is the change in the depth of the shell's Kohn–Sham level without a hole, and its final-state part is the rest, which is negative where the hole is better screened. Satellites, multiplets and vibrations are left out.", "method": "Plane-wave PAW DFT in VASP 6.6.1, in r²SCAN, HSE06 and PBEsol, all on that one structure, with a cutoff of 450 eV, real-space projectors, Gaussian smearing of 0.05 eV, the Γ point, and the Coulomb kernel cut off across the vacuum. The PAW files are O, Si_GW, H, C and N_GW. Each energy is the difference of two self-consistent total energies, with and without the hole (ΔSCF). The hole is spherical and has no spin, and the rest of the core is frozen. The runs have no spin. The electron leaves the slab. Our own classical correction turns the thin slab, with a hole in every cell, into a thick solid with one hole. It treats the hole as a charge in a layered dielectric (after Komsa and Pasquarello, Phys. Rev. Lett. 110, 095505, 2013), whose permittivity is the slab's own answer to a field in r²SCAN. With a hole the bands' fillings are held, with few or no empty bands, so VASP's warnings of too few bands and of their order are expected. The energy is minimised until a step gains under 3 meV, or for at most 16 steps (twice, if those still gain over 30), in PBEsol from the ground state's orbitals, and then in each other functional from the last one's. That aims at the state which grows out of the ground state, though where the hole pulls an empty level down, electrons can drift into it. Charges are Bader's, from critic2, and count the hole's own. They're only a rough guide to a shift, since a hole makes its atom's basin swell, and the border between two atoms of one element moves easily. So a species' gain of Bader electrons overstates what the hole draws from the slab, most of all where its atom is bonded to the surface. A bond here is a distance within about 0.4 Å of the sum of two covalent radii.", "scale": "The calculation gives only differences, so each functional is made to match one measured line of each element, which no shift depends on: N 1s at 405.52 eV in NH3 gas (as given by Jana and Herbert, 2023); C 1s at 290.84 eV in CH4 gas (as given by Wang and Chong, 2025); O 1s at 539.9 eV in H2O gas (as given by Ozaki et al., 2016); Si 2p3/2 at 107.1 eV in SiH4 gas (our estimate from the 107.3 eV that Ozaki et al., 2016 give for Si 2p, which we take for the doublet's centre).", "known_errors": "Our lab check was on OH, water and small molecules on oxides, half of them on TiO₂. r²SCAN missed 14 measured shifts between two lines of one element in one sample by 0.30 eV on average, or 11% of their mean size (HSE06 by 0.31 eV and PBEsol by 0.29 eV), and by 1.1 at most, and had the right sign in 14 of the 14 of 0.2 eV or more. It missed 4 distances between lines of unlike elements by 0.34 eV on average, or 0.16% (HSE06 by 0.26 eV and PBEsol by 0.53 eV), and by 0.5 at most. That met our own marks. It had no case like this one, with such a species on this sort of substrate, so these values' errors may be larger. On the molecules by which we chose the PAW files, r²SCAN's shifts differed on average from those of all-electron PySCF, whose whole core relaxes, by 0.04 eV for N (1%; 8 molecules; 0.02 eV in the final-state part alone), 0.05 eV for C (1%; 10 molecules; 0.03 eV in the final-state part alone), 0.03 eV for O (2%; 8 molecules; 0.05 eV in the final-state part alone) and 0.18 eV for Si (7%; 6 molecules; 0.11 eV in the final-state part alone). In tests on a few insulators and semiconductors, a line moved by 0.03 eV on average and 0.16 at most with the holes twice as far apart, at the same coverage (21 holes, in PBEsol); by 0.03 eV on average and 0.10 at most with a thicker slab (9 holes, in PBEsol); by 0.01 eV on average and 0.08 at most with a finer k-mesh (15 holes, in PBEsol); by 0.03 eV on average and 0.13 at most with a cutoff of 600 eV and exact projectors (9 holes, in r²SCAN). Between our thin slabs of one compound, the distance of the substrate's own lines from each other varies by up to about 0.4 eV (0.7 in SrTiO₃). No shift of a surface species from a free molecule was checked against measurements, and such a one also has the error of the face's vacuum level. The lines are for this coverage, and include the field of the species in the other cells. In three PBEsol tests outside metals, a quarter of the coverage moved a line by 0.14 to 0.37 eV, or 14 to 27% of the species' change to the vacuum level. A line also depends on its structure: bonds 0.02 Å shorter moved one molecule's Hf 4f by 0.22 eV.", "substrate": {"about": "Its own lines are of a hole on one atom near the clean slab's middle, which is only 4 Å under its outermost atoms, moved by their initial-state shifts to the mean of that element's atoms there.", "binding_energy_eV": {"Si 2p3/2": {"r²SCAN": 108.64, "HSE06": 108.69, "PBEsol": 108.4}, "O 1s": {"r²SCAN": 537.97, "HSE06": 537.95, "PBEsol": 537.94}}, "electronic_permittivity_in_the_slab's_middle_in_r²SCAN": 2.2, "change_of_the_vacuum_level_from_the_clean_face's_in_r²SCAN_eV": -0.35}, "lines": [{"line": "N 1s", "atom": "N1", "which_is": "N in benzotriazole (which has no bond to the surface), bonded to 2 N", "atoms_like_it_with_itself": 1, "bond_lengths_ang": {"N": [1.3, 1.33]}, "hydrogen_bonds": ["accepted from O, 2.33 Å from the H", "accepted from O, 1.98 Å from the H"], "height_over_the_clean_face's_outermost_heavy_atom_ang": 1.2, "binding_energy_eV": {"r²SCAN": 406.34, "HSE06": 406.46, "PBEsol": 406.39}, "shifts": [{"from": "free benzotriazole's N bonded to 2 N", "eV": {"r²SCAN": 0.18, "HSE06": 0.16, "PBEsol": 0.16}, "initial-state_part_in_r²SCAN_eV": 0.99, "final-state_part_in_r²SCAN_eV": -0.81}], "in_r²SCAN": {"bader_charge_without_and_with_the_hole_e": [-0.09, -0.37], "species'_gain_of_bader_electrons_with_the_hole": 0.1, "correction_for_the_hole's_images_already_included_eV": 2.25}}, {"line": "C 1s", "atom": "C2", "which_is": "C in benzotriazole (which has no bond to the surface), bonded to N and 2 C", "atoms_like_it_with_itself": 1, "bond_lengths_ang": {"N": [1.37], "C": [1.4, 1.41]}, "height_over_the_clean_face's_outermost_heavy_atom_ang": 2.0, "binding_energy_eV": {"r²SCAN": 291.35, "HSE06": 291.42, "PBEsol": 291.42}, "shifts": [{"from": "free benzotriazole's C bonded to N and 2 C (the one at 291.17 eV in r²SCAN, 1.38, 1.40 and 1.41 Å from its heavy neighbours)", "eV": {"r²SCAN": 0.18, "HSE06": 0.18, "PBEsol": 0.14}, "initial-state_part_in_r²SCAN_eV": 0.81, "final-state_part_in_r²SCAN_eV": -0.63}], "in_r²SCAN": {"bader_charge_without_and_with_the_hole_e": [0.49, -0.83], "species'_gain_of_bader_electrons_with_the_hole": 0.08, "correction_for_the_hole's_images_already_included_eV": 2.28}}, {"line": "C 1s", "atom": "C3", "which_is": "C in benzotriazole (which has no bond to the surface), bonded to N and 2 C", "atoms_like_it_with_itself": 1, "bond_lengths_ang": {"N": [1.36], "C": [1.4, 1.41]}, "height_over_the_clean_face's_outermost_heavy_atom_ang": 1.9, "binding_energy_eV": {"r²SCAN": 291.77, "HSE06": 291.84, "PBEsol": 291.82}, "shifts": [{"from": "free benzotriazole's C bonded to N and 2 C (the one at 291.79 eV in r²SCAN, 1.36, 1.39 and 1.41 Å from its heavy neighbours)", "eV": {"r²SCAN": -0.03, "HSE06": -0.03, "PBEsol": -0.06}, "initial-state_part_in_r²SCAN_eV": 0.61, "final-state_part_in_r²SCAN_eV": -0.64}], "in_r²SCAN": {"bader_charge_without_and_with_the_hole_e": [0.29, -0.79], "species'_gain_of_bader_electrons_with_the_hole": 0.07, "correction_for_the_hole's_images_already_included_eV": 2.28}}, {"line": "N 1s", "atom": "N4", "which_is": "N in benzotriazole (which has no bond to the surface), bonded to H, N and C", "atoms_like_it_with_itself": 1, "bond_lengths_ang": {"H": [1.03], "N": [1.33], "C": [1.36]}, "hydrogen_bonds": ["donated to O, 1.76 Å from the H"], "height_over_the_clean_face's_outermost_heavy_atom_ang": 1.4, "binding_energy_eV": {"r²SCAN": 406.74, "HSE06": 406.8, "PBEsol": 406.76}, "shifts": [{"from": "free benzotriazole's N bonded to H, C and N", "eV": {"r²SCAN": -0.19, "HSE06": -0.18, "PBEsol": -0.22}, "initial-state_part_in_r²SCAN_eV": 0.58, "final-state_part_in_r²SCAN_eV": -0.77}], "in_r²SCAN": {"bader_charge_without_and_with_the_hole_e": [-0.87, -0.95], "species'_gain_of_bader_electrons_with_the_hole": 0.1, "correction_for_the_hole's_images_already_included_eV": 2.24}}, {"line": "N 1s", "atom": "N5", "which_is": "N in benzotriazole (which has no bond to the surface), bonded to N and C", "atoms_like_it_with_itself": 1, "bond_lengths_ang": {"N": [1.3], "C": [1.37]}, "hydrogen_bonds": ["accepted from O, 1.69 Å from the H"], "height_over_the_clean_face's_outermost_heavy_atom_ang": 1.6, "binding_energy_eV": {"r²SCAN": 405.48, "HSE06": 405.59, "PBEsol": 405.55}, "shifts": [{"from": "free benzotriazole's N bonded to N and C", "eV": {"r²SCAN": 0.3, "HSE06": 0.28, "PBEsol": 0.29}, "initial-state_part_in_r²SCAN_eV": 1.1, "final-state_part_in_r²SCAN_eV": -0.8}], "in_r²SCAN": {"bader_charge_without_and_with_the_hole_e": [-0.66, -0.76], "species'_gain_of_bader_electrons_with_the_hole": 0.1, "correction_for_the_hole's_images_already_included_eV": 2.25}}, {"line": "C 1s", "atom": "C6", "which_is": "C in benzotriazole (which has no bond to the surface), bonded to H and 2 C", "atoms_like_it_with_itself": 4, "bond_lengths_ang": {"H": [1.08], "C": [1.38, 1.41]}, "height_over_the_clean_face's_outermost_heavy_atom_ang": 2.7, "binding_energy_eV": {"r²SCAN": 290.58, "HSE06": 290.63, "PBEsol": 290.63}, "shifts": [{"from": "free benzotriazole's C bonded to H and 2 C (the mean of 4 such atoms, at 290.61 eV in r²SCAN, which lie from 290.48 to 290.77)", "eV": {"r²SCAN": -0.03, "HSE06": -0.02, "PBEsol": -0.06}, "initial-state_part_in_r²SCAN_eV": 0.55, "final-state_part_in_r²SCAN_eV": -0.58}], "in_r²SCAN": {"bader_charge_without_and_with_the_hole_e": [0.04, -1.21], "species'_gain_of_bader_electrons_with_the_hole": 0.06, "range_of_the_like_atoms'_initial-state_shifts_from_this_one_eV": [-0.1, 0.12], "correction_for_the_hole's_images_already_included_eV": 2.31}}], "agreement_of_the_functionals": {"shifts_whose_sign_they_agree_on": 4, "shifts_whose_sign_they_disagree_on": 0, "other_shifts_within_0.1_eV_of_zero_in_one_or_more": 2, "their_mean_span": "0.03 eV, or 23% of the shifts' mean size"}, "structure": {"about": "In Å, with z along the outward normal. The atoms with lines are numbered, and the rest of the species and the slab's nearest atoms follow.", "cell_ang": [[12.857, 0.0, 0.0], [-2.052, 12.692, 0.0], [0.0, 0.0, 22.0]], "atoms": ["N1 0.00 0.00 0.00", "C2 -1.78 -0.97 0.76", "C3 -0.79 -1.96 0.67", "N4 0.30 -1.29 0.20", "N5 -1.23 0.21 0.34", "C6 -2.30 -3.58 1.44", "C -3.31 -2.60 1.54", "C -1.02 -3.29 1.01", "C -3.07 -1.28 1.20", "H -4.29 -2.90 1.88", "H -2.54 -4.60 1.71", "H -0.26 -4.05 0.93", "H 1.18 -1.62 -0.19", "H -3.84 -0.53 1.27", "H -1.72 1.35 -0.81", "O 2.37 -1.77 -1.47", "H 1.25 1.31 -0.82", "H 3.31 -1.61 -1.29", "O -1.80 1.83 -1.67", "O 1.96 1.91 -1.10", "Si 1.98 -2.29 -2.98", "H -3.41 -5.52 -1.15", "O 0.40 -2.57 -3.08", "O -1.02 -0.43 -2.97", "O -3.75 -4.62 -1.25", "Si -1.86 0.96 -3.03", "O -2.14 -2.83 -2.52"]}, "run_times": ["the ground state of a slab in VASP, in PBEsol and then r²SCAN and then HSE06, with its answer to a field (126 atoms): 1,263 s on 16 vCPUs (AMD EPYC).", "a core hole of a slab in VASP, in PBEsol and then r²SCAN and then HSE06, 6 runs (126 atoms): 649 to 1,081 s each on 16 vCPUs (AMD EPYC, Intel Xeon)."]}